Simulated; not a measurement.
{"formula": "Ba6Pd2P", "space_group": "Pnnm", "property": "Bader charges", "method": {"name": "r²SCAN, with Bader's analysis of the density", "program": "our DFT code", "known_error": "In our tests on over 100 crystals, our DFT code's and VASP's mean charges of an element differed by 0.01 e in the median, and by about 0.3 e at most, in perchlorates, where our DFT code's match a calculation with all the electrons."}, "notes": ["A Bader charge is not an oxidation state: in a salt it's usually smaller, and in an alloy it also counts how the atoms share the space.", "Our own script averages the atoms' charges, and gives any maximum of the density on a bond between two like atoms of a non-metal or metalloid to those atoms.", "Electrons between the atoms, as in an electride, count as an atom's unless the density has a maximum there."], "caution": "The crystal's structure or ground state is in some doubt; see the notes after the results.", "structure": {"cell": {"a": 7.67, "b": 8.067, "c": 13.487}, "sites": [["Ba", "4g", 0.2199, 0.1671, 0], ["Ba", "8h", 0.2383, 0.6735, 0.1629], ["Pd", "4e", 0, 0, 0.1783], ["P", "2c", 0, 0.5, 0]], "relaxed_in": "r²SCAN", "starting_structure": "a calculated one from the Alexandria database"}, "values": {"mean_charges_e": {"Ba": 0.9, "Pd": -1.73, "P": -1.93}, "mean_basin_volumes_Å3": {"Ba": 45.5, "Pd": 49.7, "P": 44.7}}, "ground_state": {"method": "r²SCAN", "program": "our DFT code", "energy_above_hull_meV_per_atom": 54, "magnetic_order": "ferromagnetic", "kind_of_order_is_decided_in_this_method": false}, "notes_on_the_results": {"notes": ["The remaining notes are on the crystal's structure and ground state.", "The magnetic order is undecided, since a rougher run with opposed spins, which are slight within the atomic spheres, ended near or below parallel spins and wasn't followed up. DFT often gives a metal weak moments that the real one lacks, so this one's may not be real."]}, "run_times": {"this_property": ["Our DFT code, r²SCAN single point with Bader charges (18 atoms, 120 k-points, spin-polarised): 13 min on 16 vCPUs (AMD EPYC)."]}}